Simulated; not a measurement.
{"formula": "SrMgSnSe4", "space_group": "Fdd2", "property": "relaxed structure and formation energy", "method": {"name": "r²SCAN+rVV10", "program": "dft", "known_error": "On compounds with a large volume per atom in our tests, it missed measured formation enthalpies by 0.06 eV per atom and volumes by 1.7% on average. Its competing phases and elements may have used any of our builds. Put on one zero, their energies agreed within 0.13 meV per atom in nine of ten, but about one magnetic run in fifty ended in another state."}, "notes": ["A learned potential took the relaxation's first steps, and DFT finished it. No distortion of lower symmetry was looked for, except any that an order of spins or orbitals brings, so the crystal may be unstable against one.", "The values with spin–orbit coupling rest on a further run, with no atom moved. All the others leave it out.", "The hull is built from a list of measured and predicted phases of these elements, in the same method. Most of those were relaxed by a learned potential and then loosely by DFT, which in a few left the potential's cell as it was.", "A label such as Sr1 counts that element's sites, in the structure's order.", "Our list of phases has no other structure of this formula, so none was compared.", "The gap in r²SCAN+rVV10 is typically 20 to 30% too narrow, by our tests."], "values": {"formation_energy_eV_per_atom": -1.289, "energy_above_hull_meV_per_atom": 4, "cohesive_energy_eV_per_atom": 3.86, "band_gap_eV": 2.4, "gap_is_direct": true, "least_direct_gap_eV": 2.4, "density_g_per_cm3": 4.53, "volume_Å3_per_atom": 28.62, "magnetic_order": "none", "formation_energy_with_spin_orbit_eV_per_atom": -1.287, "band_gap_with_spin_orbit_eV": 2.31, "least_direct_gap_with_spin_orbit_eV": 2.31, "dimensions_of_bonding": 3, "is_polar": true, "nearest_neighbours_Å": {"Sn–Se": 2.51, "Mg–Se": 2.53, "Sr–Se": 3.2}, "neighbours": {"Sr1, Sr2 and Sr3": "8 Se at 3.20 to 3.34 Å", "Mg1 and Mg2": "4 Se at 2.53 to 2.62 Å [MgSe₄, with angles of 97 to 127°]", "Sn1 and Sn2": "4 Se at 2.51 to 2.56 Å [SnSe₄, with angles of 100 to 122°]", "Se1, Se2, Se3, Se4, Se5, Se6, Se7 and Se8": "1 Sn at 2.51 to 2.56 Å, 1 Mg at 2.53 to 2.62 Å and 2 Sr at 3.20 to 3.34 Å"}, "shortest_distances_of_other_pairs_Å": {"Mg–Sn": 3.31}, "lowest_mixture_of_other_formulas": [{"formula": "SnSe2", "space_group": "P-3m1", "share_of_atoms": 0.429, "formation_energy_eV_per_atom": -0.443, "structure_is_from": "the Materials Project"}, {"formula": "MgSe", "space_group": "Fm-3m", "share_of_atoms": 0.286, "formation_energy_eV_per_atom": -1.473, "structure_is_from": "the Materials Project"}, {"formula": "SrSe", "space_group": "Fm-3m", "share_of_atoms": 0.286, "formation_energy_eV_per_atom": -2.388, "structure_is_from": "the Materials Project"}], "energy_above_that_mixture_meV_per_atom": 4}, "measured": ["Measured at an unlisted temperature: a = 21.760 Å, b = 21.858 Å and c = 13.406 Å (Assoud et al., Chemistry of Materials, 2004; COD 4000405). The relaxed volume is 0.5% larger. In the measured cell, the relaxed fractional coordinates put every atom within 0.03 Å of its measured place.", "Measured on MgSrSnSe4 (orthorhombic): band gap 1.8 eV.", "Measured on MgSrSnSe4 (orthorhombic): density 4.554 g/cm³ (X-ray density).", "Measured on MgSrSnSe4 (orthorhombic): density 4.554 g/cm³ (calculated from X-ray cell).", "Measured: volume 28.47 Å³/atom (293 K, diffraction)."], "structure": {"cell": {"a": 21.787, "b": 21.918, "c": 13.425}, "sites": [["Sr", "8a", 0, 0, 0], ["Sr", "8a", 0, 0, 0.496], ["Sr", "16b", 0.0018, 0.2473, 0.9976], ["Mg", "16b", 0.0732, 0.3745, 0.283], ["Mg", "16b", 0.1126, 0.3764, 0.7501], ["Sn", "16b", 0.0693, 0.1252, 0.2067], ["Sn", "16b", 0.1151, 0.1246, 0.7473], ["Se", "16b", 0.0319, 0.1232, 0.8767], ["Se", "16b", 0.0328, 0.3758, 0.6137], ["Se", "16b", 0.037, 0.3743, 0.1026], ["Se", "16b", 0.0389, 0.1268, 0.3875], ["Se", "16b", 0.1231, 0.2147, 0.6286], ["Se", "16b", 0.1236, 0.0365, 0.6249], ["Se", "16b", 0.124, 0.0348, 0.1288], ["Se", "16b", 0.1241, 0.2146, 0.1257]], "relaxed_in": "r²SCAN+rVV10", "before_relaxation": {"source": "a measured one from the Crystallography Open Database", "space_group": "Fdd2", "cell": {"a": 21.76, "b": 21.858, "c": 13.406}, "sites": [["Sr", "8a", 0, 0, 0], ["Sr", "8a", 0, 0, 0.4958], ["Sr", "16b", 0.002, 0.2473, 0.9963], ["Mg", "16b", 0.0738, 0.3746, 0.2809], ["Mg", "16b", 0.1118, 0.3765, 0.7493], ["Sn", "16b", 0.0693, 0.1251, 0.2063], ["Sn", "16b", 0.1148, 0.1246, 0.7467], ["Se", "16b", 0.0317, 0.1232, 0.875], ["Se", "16b", 0.0323, 0.3758, 0.614], ["Se", "16b", 0.0377, 0.3743, 0.1014], ["Se", "16b", 0.0395, 0.1267, 0.3861], ["Se", "16b", 0.1225, 0.2146, 0.6289], ["Se", "16b", 0.1234, 0.037, 0.6249], ["Se", "16b", 0.1241, 0.0352, 0.1288], ["Se", "16b", 0.1236, 0.2144, 0.1262]]}}, "notes_on_the_results": {"notes": ["Through its 8 Se, each Sr shares edges with 2 Sr, 2 Mg and 2 Sn, and corners with 4 Sr, 4 Mg and 4 Sn. Through its 4 Se, each Mg shares edges with 2 Sr and 1 Sn, and corners with 4 Sr and 2 Sn. Through its 4 Se, each Sn shares edges with 2 Sr and 1 Mg, and corners with 4 Sr and 2 Mg.", "The formation energy is relative to fcc Sr (ferromagnetic in r²SCAN+rVV10, unlike the real metal; the moments lower that metal by about 8 meV per Sr atom), hcp Mg, grey Sn and trigonal Se.", "The relaxed crystal is itself among the listed phases, and the Materials Project or the COD lists a sample in its space group.", "No moments survive from a start with parallel spins.", "The band gap is direct, at Γ."]}, "run_times": {"relaxation_and_ground_state": ["The learned potential PET-MAD, first guess at the structure, which DFT may not use (56 atoms): 12 s on 4 vCPUs (Intel Xeon).", "r²SCAN+rVV10 single point, 2 runs (56 atoms): 51 s (3×3×3 k-mesh) and 2.1 min (9 k-points, spin-polarised) on 16 vCPUs.", "r²SCAN+rVV10 single point (56 atoms, 4 k-points): 36 s on 4 vCPUs (AMD EPYC).", "r²SCAN+rVV10 relaxation (56 atoms, 9 k-points, 5 steps): 62 s on 16 vCPUs (AMD EPYC).", "r²SCAN+rVV10 single point with band energies, 2 runs (56 atoms, 2×2×2 k-mesh): 40 s (bands at 12 k-points) and 66 s (bands at 14 k-points) on 16 vCPUs (AMD EPYC).", "r²SCAN+rVV10+SOC single point with band energies (56 atoms, 4 k-points, bands at 9 k-points): 3.0 min on 16 vCPUs (AMD EPYC).", "Together these used 2.4 vCPU-hours."]}}